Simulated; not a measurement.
{"formula": "YPSe3S", "space_group": "P-1", "property": "Seebeck coefficient against doping and temperature", "of": {"carriers": "electrons"}, "method": {"name": "Boltzmann equation at a constant relaxation time, on HSE06's bands with spin–orbit coupling, as our own script fitted them to its levels and r²SCAN's", "program": "The DFT code and BoltzTraP2 26.3.1", "known_error": "In our only tests with gaps over 1 eV in r²SCAN, on three oxides and TiCoSb, whose gaps reach 2.2 eV, it fell short of all 14 measured coefficients, typically by a third."}, "notes": ["BoltzTraP2 interpolated the bands from 293 k-points that symmetry leaves distinct, and misses further points near the edges by about 1 meV.", "Each mass is that of one parabolic band with as many electrons and the same conductivity or Seebeck coefficient.", "The values without an axis are for grains of all orientations side by side. In so low a symmetry the axes are the conductivity's principal ones, which are found anew at each doping and temperature.", "While one sign of carrier conducts, the coefficient depends on how the relaxation time changes with energy, and not on its length. The second set of values has scattering in proportion to the density of states, which in doped crystals missed measurements by more, nearly always falling short, and sometimes had the wrong sign.", "The highest power factor is sought among the dopings of 10¹⁷ to 10²¹ per cm³ that give the coefficient the carriers' own sign, and leave the Fermi level within 0.5 eV of the gap.", "Doping only moves the Fermi level in the static crystal's bands, which is crude at 10²¹ per cm³. Phonon drag and polarons are left out, and whether the crystal can be so doped or so heated isn't calculated.", "The remaining notes are on the crystal's structure and ground state.", "The gap in r²SCAN+rVV10 is typically 20 to 30% too narrow, by our tests."], "caution": "The crystal's structure or ground state is in some doubt; see the notes after the results.", "values": {"net_doping_per_cm3": [1e+18, 1e+19, 1e+20, 1e+21], "seebeck_coefficient_microvolt_per_K": {"300 K": [-539, -342, -160, -44], "600 K": [-629, -431, -238, -82], "900 K": [-681, -483, -288, -115]}, "seebeck_coefficient_with_scattering_by_density_of_states_microvolt_per_K": {"300 K": [-477, -282, -113, -24], "600 K": [-576, -378, -190, -58], "900 K": [-634, -436, -243, -89]}, "seebeck_coefficient_by_axis_microvolt_per_K": {"best conducting": {"300 K": [-548, -352, -170, -53], "600 K": [-644, -446, -253, -95], "900 K": [-697, -499, -304, -127]}, "second": {"300 K": [-534, -337, -153, -23], "600 K": [-612, -414, -220, -53], "900 K": [-656, -458, -262, -86]}, "third": {"300 K": [-508, -311, -124, -46], "600 K": [-592, -394, -203, -67], "900 K": [-647, -449, -255, -89]}}, "conductivity_over_relaxation_time_1e18_per_ohm_m_s": {"300 K": [0.033, 0.33, 3.1, 22], "600 K": [0.028, 0.28, 2.7, 21], "900 K": [0.025, 0.24, 2.4, 20]}, "conductivity_over_relaxation_time_by_axis_1e18_per_ohm_m_s": {"best conducting": {"300 K": [0.052, 0.52, 5.0, 43], "600 K": [0.048, 0.48, 4.7, 43], "900 K": [0.046, 0.46, 4.5, 43]}, "second": {"300 K": [0.038, 0.38, 3.5, 18], "600 K": [0.03, 0.29, 2.8, 17], "900 K": [0.024, 0.24, 2.3, 16]}, "third": {"300 K": [0.0094, 0.092, 0.74, 3.0], "600 K": [0.0059, 0.058, 0.52, 2.9], "900 K": [0.0044, 0.044, 0.41, 2.7]}}, "fermi_level_above_the_conduction_band_bottom_eV": {"300 K": [-0.1, -0.04, 0.04, 0.21], "600 K": [-0.26, -0.14, -0.01, 0.2], "900 K": [-0.44, -0.26, -0.07, 0.19]}, "conductivity_mass_in_electron_masses": {"300 K": [0.85, 0.85, 0.91, 1.3], "600 K": [1.0, 1.0, 1.1, 1.3], "900 K": [1.1, 1.2, 1.2, 1.4]}, "seebeck_mass_in_electron_masses": {"300 K": [1.4, 1.4, 1.4, 1.5], "600 K": [1.4, 1.4, 1.4, 1.4], "900 K": [1.4, 1.4, 1.4, 1.4]}, "highest_power_factor_over_relaxation_time_1e10_W_per_m_K2_s": {"300 K": 7.9, "600 K": 18, "900 K": 29}, "doping_at_that_power_factor_per_cm3": {"300 K": 1e+20, "600 K": 3e+20, "900 K": 5e+20}, "seebeck_coefficient_at_that_power_factor_microvolt_per_K": {"300 K": -152, "600 K": -156, "900 K": -156}, "gap_of_these_bands_eV": 2.32}, "structure": {"cell": {"a": 6.612, "b": 6.849, "c": 7.009, "alpha": 83.98, "beta": 87.41, "gamma": 83.88}, "sites": [["Y", "2i", 0.2085, 0.2059, 0.0681], ["P", "2i", 0.3083, 0.7673, 0.7967], ["Se", "2i", 0.0928, 0.0353, 0.7312], ["Se", "2i", 0.1133, 0.532, 0.7531], ["Se", "2i", 0.3833, 0.7647, 0.104], ["S", "2i", 0.438, 0.2462, 0.3716]], "relaxed_in": "r²SCAN+rVV10", "starting_structure": "a calculated one from the Open Quantum Materials Database"}, "ground_state": {"method": "r²SCAN+rVV10", "program": "dft", "energy_above_hull_meV_per_atom": 11, "magnetic_order": "none"}, "notes_on_the_results": {"notes": ["The bands are r²SCAN's, corrected by a fit to HSE06's own levels at 40 k-points. Near the edges the fit misses a point that is left out of it by about 4 meV, on average.", "The bands have a gap of 2.32 eV, against a gap of 1.81 eV in r²SCAN with spin–orbit coupling.", "Within 0.3 eV of their bottom, the conduction bands have minima at a point near k = (0.07, 0.02, 0.3) (2 valleys). Here k is in the reciprocal axes of the conventional cell. Valleys with a barrier of under 15 meV between them count as one.", "The remaining notes are on the crystal's structure and ground state.", "Another structure of this formula, one from OQMD in space group P-1 too but with its atoms arranged differently, lies 10 meV per atom below the crystal."]}, "run_times": {"this_property": ["r²SCAN single point (12 atoms, 36 k-points): 13 s on 4 vCPUs (AMD EPYC).", "r²SCAN single point (12 atoms, 140 k-points): 11 s on 16 vCPUs (AMD EPYC).", "r²SCAN single point with band energies, 2 runs (12 atoms, 36 k-points): 8 s (bands at 53 k-points) and 17 s (bands at 125 k-points) on 16 vCPUs (AMD EPYC).", "r²SCAN single point with band energies (12 atoms, 36 k-points, bands at 30 k-points): 19 s on 4 vCPUs (AMD EPYC).", "r²SCAN+SOC single point with band energies, 7 runs (12 atoms, 36 k-points): from 10 s (bands at 25 k-points) to 64 s (bands at 71 k-points) on 16 vCPUs, summing to 4.5 min.", "Gaussian-process model of a hybrid's correction to the bands, 3 runs: 2 s each on 4 vCPUs (Intel Xeon), summing to 6 s.", "HSE06+SOC single point with band energies, 3 runs (12 atoms, 18 k-points, light settings): from 93 s to 2.5 min (both of those: bands at 9 k-points) on 32 vCPUs (Intel Xeon), summing to 6.3 min.", "BoltzTraP2, band interpolation and Boltzmann transport (12 atoms, 10 bands, 293 irreducible k-points): 6 s on 4 vCPUs (Intel Xeon).", "BoltzTraP2, band interpolation and search for valleys (12 atoms, 10 bands, 293 irreducible k-points): 5 s on 4 vCPUs (Intel Xeon).", "Together these used 4.8 vCPU-hours."]}}